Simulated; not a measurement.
{"formula": "La8SnBi5", "space_group": "I-4", "property": "magnetic moments under pressure", "method": {"name": "r²SCAN+rVV10, from cells of slightly less and more volume with the shape and atoms relaxed, at 0 K", "program": "dft", "known_error": "In our tests of r²SCAN on three strongly magnetic metals, the net moment's fall with pressure was within 12% of the measured one in two of them, but three times too small in YFe₂, and in 29 crystals whose d ln m/d ln V was 1 or more, another meta-GGA found no magnetic order in half, and typically differed by a factor of two in the rest."}, "notes": ["The values leave out spin–orbit coupling."], "caution": "The crystal's structure or ground state is in some doubt; see the notes after the results.", "values": {"log_moment_slope_with_log_volume": 2.17, "hydrostatic_bulk_modulus_GPa": 52.0}, "structure": {"cell": {"a": 9.84, "c": 9.865}, "sites": [["La", "8g", 0.0693, 0.178, 0.3015], ["La", "8g", 0.0704, 0.3155, 0.9465], ["Sn", "2a", 0, 0, 0], ["Bi", "2c", 0, 0.5, 0.25], ["Bi", "8g", 0.1234, 0.2509, 0.6237]], "relaxed_in": "r²SCAN+rVV10", "starting_structure": "a calculated one from the Alexandria database"}, "ground_state": {"method": "r²SCAN+rVV10", "program": "dft", "energy_above_hull_meV_per_atom": 11, "magnetic_order": "ferromagnetic"}, "notes_on_the_results": {"notes": ["With 2% less and more volume (steps of 0.02 in ln V), and the shape and atoms relaxed, in the same magnetic order, the pressure changes by +1.08 and −1.00 GPa, which is a bulk modulus of 52.0 GPa. Each 1% of volume changes a by 0.33% and c by 0.34%.", "The integral of the spin density's size, which is 0.36 μB per atom, changes by −5.33% when squeezed and by +3.36% when stretched, so d ln m/d ln V is 2.17. The net moment changes by −0.225 and +0.132 μB per formula unit.", "The remaining notes are on the crystal's structure and ground state.", "DFT often gives a metal weak moments that the real one lacks, so this one's may not be real."]}, "run_times": {"this_property": ["r²SCAN+rVV10 relaxation in a fixed cell, 5 runs (14 atoms, 192 k-points, spin-polarised): from 86 s (2 steps) to 2.5 min (4 steps) on 16 vCPUs (AMD EPYC), summing to 10 min."]}}